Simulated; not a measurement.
{"series": "A free film of a compound in the phase monoclinic (P2₁/c) with (111) faces, 8 layers of cations thick, at its crystal's own lattice, with 4 × (O replaced by 2 F) on each face of the cell", "what_changes": "the compound", "about": "These values are gathered from the members' own records, and the series may have further members that aren't given here. A pair of members is compared in the methods that have both. The methods disagree on it if two put it in opposite orders, each by more than any stated margin, and it's otherwise too close to tell if one is within that margin. Signs are counted likewise. A percentage is null where the mean size is within the margin. Agreement between methods doesn't show that they're right.", "quantities": [{"quantity": "the mean surface energy of its two faces, against free HF and H2O at 0 K, in J/m²", "methods_and_checks": ["Single points, in VASP unless another code is named, on r²SCAN+rVV10 structures that the learned potential PET-MAD searched, at 0 K with static nuclei. One-shot HSE06 is HSE06's energy and levels on r²SCAN+rVV10's orbitals, without self-consistency. It hasn't been checked against measurements. A search with twice the effort, from another seed, found a lower form, by over 0.02 J/m², in 3 of 34 films with an ending or moved ions that keep their phase. The largest gain was 0.09 J/m², or 8% of their mean surface energy. The records give the forms so found, but a film with no such start may have missed as much."], "members": [{"member": "HfO2", "note": "It was cut through a plane of cations, which left at least one face grooved or stepped, with its outer plane only partly filled. Its layers here are equal groups of cations in order of their heights as cut, and one may span two planes. It lies on another cut of the crystal than the one that breaks the fewest bonds, on which it ended higher or left its phase. Like films may lie on either cut, and a difference between them can be mainly due to that. The bare film that its change counts from lies on another cut of the crystal, so that change includes rearranging the film from one cut to the other. Its cut leaves two unlike faces.", "r²SCAN+rVV10": -0.809, "r²SCAN": -1.001, "PBEsol": -0.78, "LDA": -0.837, "one-shot HSE06": -0.889}, {"member": "ZrO2", "note": "It was cut through a plane of cations, which left at least one face grooved or stepped, with its outer plane only partly filled. Its layers here are equal groups of cations in order of their heights as cut, and one may span two planes. It lies on another cut of the crystal than the one that breaks the fewest bonds, on which it ended higher or left its phase. Like films may lie on either cut, and a difference between them can be mainly due to that. The bare film that its change counts from lies on another cut of the crystal, so that change includes rearranging the film from one cut to the other. Its cut leaves two unlike faces.", "r²SCAN+rVV10": -0.881, "r²SCAN": -1.057, "PBEsol": -0.836, "LDA": -0.887, "one-shot HSE06": -0.95}, {"member": "Hf0.5Zr0.5O2", "note": "It was cut through a plane of cations, which left at least one face grooved or stepped, with its outer plane only partly filled. Its layers here are equal groups of cations in order of their heights as cut, and one may span two planes. It lies on another cut of the crystal than the one that breaks the fewest bonds, on which it ended higher or left its phase. Like films may lie on either cut, and a difference between them can be mainly due to that. The bare film that its change counts from lies on another cut of the crystal, so that change includes rearranging the film from one cut to the other. Its cut leaves two unlike faces.", "r²SCAN+rVV10": -0.851, "r²SCAN": -1.035, "PBEsol": -0.814, "LDA": -0.867, "one-shot HSE06": -0.927}], "agreement": {"margin": 0.02, "all methods": {"on_each_member's_sign": {"agree": 3, "disagree": 0}, "on_each_pair's_order": {"agree": 2, "disagree": 0, "too_close_to_tell": 1}}, "r²SCAN against r²SCAN+rVV10": {"on_each_member's_sign": {"agree": 3, "disagree": 0}, "on_each_pair's_order": {"agree": 3, "disagree": 0}, "mean_difference": -0.184, "mean_absolute_difference_as_percent_of_the_mean_size": 21.7, "mean_absolute_difference_in_changes_between_members_as_percent_of_their_mean_size": 22.2}, "PBEsol against r²SCAN+rVV10": {"on_each_member's_sign": {"agree": 3, "disagree": 0}, "on_each_pair's_order": {"agree": 3, "disagree": 0}, "mean_difference": 0.037, "mean_absolute_difference_as_percent_of_the_mean_size": 4.4, "mean_absolute_difference_in_changes_between_members_as_percent_of_their_mean_size": 22.2}, "LDA against r²SCAN+rVV10": {"on_each_member's_sign": {"agree": 3, "disagree": 0}, "on_each_pair's_order": {"agree": 2, "disagree": 0, "too_close_to_tell": 1}, "mean_difference": -0.0167, "mean_absolute_difference_as_percent_of_the_mean_size": 2.0, "mean_absolute_difference_in_changes_between_members_as_percent_of_their_mean_size": 30.6}, "one-shot HSE06 against r²SCAN+rVV10": {"on_each_member's_sign": {"agree": 3, "disagree": 0}, "on_each_pair's_order": {"agree": 3, "disagree": 0}, "mean_difference": -0.075, "mean_absolute_difference_as_percent_of_the_mean_size": 8.9, "mean_absolute_difference_in_changes_between_members_as_percent_of_their_mean_size": 15.3}}}, {"quantity": "the film's energy over the compound's usual crystal, against free HF and H2O at 0 K, in meV per cation", "methods_and_checks": ["Single points, in VASP unless another code is named, on r²SCAN+rVV10 structures that the learned potential PET-MAD searched, at 0 K with static nuclei. One-shot HSE06 is HSE06's energy and levels on r²SCAN+rVV10's orbitals, without self-consistency. It hasn't been checked against measurements. A search with twice the effort, from another seed, found a lower form, by over 0.02 J/m², in 3 of 34 films with an ending or moved ions that keep their phase. The largest gain was 0.09 J/m², or 8% of their mean surface energy. The records give the forms so found, but a film with no such start may have missed as much."], "members": [{"member": "HfO2", "note": "It was cut through a plane of cations, which left at least one face grooved or stepped, with its outer plane only partly filled. Its layers here are equal groups of cations in order of their heights as cut, and one may span two planes. It lies on another cut of the crystal than the one that breaks the fewest bonds, on which it ended higher or left its phase. Like films may lie on either cut, and a difference between them can be mainly due to that. The bare film that its change counts from lies on another cut of the crystal, so that change includes rearranging the film from one cut to the other. Its cut leaves two unlike faces.", "r²SCAN+rVV10": -153.4, "r²SCAN": -189.7, "PBEsol": -147.9, "LDA": -158.6, "one-shot HSE06": -168.6}, {"member": "ZrO2", "note": "It was cut through a plane of cations, which left at least one face grooved or stepped, with its outer plane only partly filled. Its layers here are equal groups of cations in order of their heights as cut, and one may span two planes. It lies on another cut of the crystal than the one that breaks the fewest bonds, on which it ended higher or left its phase. Like films may lie on either cut, and a difference between them can be mainly due to that. The bare film that its change counts from lies on another cut of the crystal, so that change includes rearranging the film from one cut to the other. Its cut leaves two unlike faces.", "r²SCAN+rVV10": -169.8, "r²SCAN": -203.7, "PBEsol": -161.1, "LDA": -171.1, "one-shot HSE06": -183.2}, {"member": "Hf0.5Zr0.5O2", "note": "It was cut through a plane of cations, which left at least one face grooved or stepped, with its outer plane only partly filled. Its layers here are equal groups of cations in order of their heights as cut, and one may span two planes. It lies on another cut of the crystal than the one that breaks the fewest bonds, on which it ended higher or left its phase. Like films may lie on either cut, and a difference between them can be mainly due to that. The bare film that its change counts from lies on another cut of the crystal, so that change includes rearranging the film from one cut to the other. Its cut leaves two unlike faces.", "r²SCAN+rVV10": -162.6, "r²SCAN": -197.8, "PBEsol": -155.6, "LDA": -165.7, "one-shot HSE06": -177.2}], "agreement": {"margin": 3.0, "all methods": {"on_each_member's_sign": {"agree": 3, "disagree": 0}, "on_each_pair's_order": {"agree": 3, "disagree": 0}}, "r²SCAN against r²SCAN+rVV10": {"on_each_member's_sign": {"agree": 3, "disagree": 0}, "on_each_pair's_order": {"agree": 3, "disagree": 0}, "mean_difference": -35.1, "mean_absolute_difference_as_percent_of_the_mean_size": 21.7, "mean_absolute_difference_in_changes_between_members_as_percent_of_their_mean_size": 14.6}, "PBEsol against r²SCAN+rVV10": {"on_each_member's_sign": {"agree": 3, "disagree": 0}, "on_each_pair's_order": {"agree": 3, "disagree": 0}, "mean_difference": 7.07, "mean_absolute_difference_as_percent_of_the_mean_size": 4.4, "mean_absolute_difference_in_changes_between_members_as_percent_of_their_mean_size": 19.5}, "LDA against r²SCAN+rVV10": {"on_each_member's_sign": {"agree": 3, "disagree": 0}, "on_each_pair's_order": {"agree": 3, "disagree": 0}, "mean_difference": -3.2, "mean_absolute_difference_as_percent_of_the_mean_size": 2.0, "mean_absolute_difference_in_changes_between_members_as_percent_of_their_mean_size": 23.8}, "one-shot HSE06 against r²SCAN+rVV10": {"on_each_member's_sign": {"agree": 3, "disagree": 0}, "on_each_pair's_order": {"agree": 3, "disagree": 0}, "mean_difference": -14.4, "mean_absolute_difference_as_percent_of_the_mean_size": 8.9, "mean_absolute_difference_in_changes_between_members_as_percent_of_their_mean_size": 11.0}}}, {"quantity": "the film's gap, in eV", "methods_and_checks": ["Single points, in VASP unless another code is named, on r²SCAN+rVV10 structures that the learned potential PET-MAD searched, at 0 K with static nuclei. One-shot HSE06 is HSE06's energy and levels on r²SCAN+rVV10's orbitals, without self-consistency. The crystals' ionisation energies in HSE06, one-shot or self-consistent, against 9 from photoemission on oxides and GaN: 7% off on average (our mark is 10%), and 3 are too large in size; the changes between them are 71% off (mark 50%), and 24 of 27 go the right way. This missed our marks. A search with twice the effort, from another seed, found a lower form, by over 0.02 J/m², in 3 of 34 films with an ending or moved ions that keep their phase. The largest gain was 0.09 J/m², or 8% of their mean surface energy. The records give the forms so found, but a film with no such start may have missed as much. One-shot gaps are wider than self-consistent ones by 10% in TiO2, 32% in CeO2, and within 5% of them in our other compounds that had both."], "members": [{"member": "HfO2", "note": "It was cut through a plane of cations, which left at least one face grooved or stepped, with its outer plane only partly filled. Its layers here are equal groups of cations in order of their heights as cut, and one may span two planes. It lies on another cut of the crystal than the one that breaks the fewest bonds, on which it ended higher or left its phase. Like films may lie on either cut, and a difference between them can be mainly due to that. The bare film that its change counts from lies on another cut of the crystal, so that change includes rearranging the film from one cut to the other. Its cut leaves two unlike faces.", "r²SCAN+rVV10": 4.59, "one-shot HSE06": 5.8}, {"member": "ZrO2", "note": "It was cut through a plane of cations, which left at least one face grooved or stepped, with its outer plane only partly filled. Its layers here are equal groups of cations in order of their heights as cut, and one may span two planes. It lies on another cut of the crystal than the one that breaks the fewest bonds, on which it ended higher or left its phase. Like films may lie on either cut, and a difference between them can be mainly due to that. The bare film that its change counts from lies on another cut of the crystal, so that change includes rearranging the film from one cut to the other. Its cut leaves two unlike faces.", "r²SCAN+rVV10": 4.18, "one-shot HSE06": 5.35}, {"member": "Hf0.5Zr0.5O2", "note": "It was cut through a plane of cations, which left at least one face grooved or stepped, with its outer plane only partly filled. Its layers here are equal groups of cations in order of their heights as cut, and one may span two planes. It lies on another cut of the crystal than the one that breaks the fewest bonds, on which it ended higher or left its phase. Like films may lie on either cut, and a difference between them can be mainly due to that. The bare film that its change counts from lies on another cut of the crystal, so that change includes rearranging the film from one cut to the other. Its cut leaves two unlike faces.", "r²SCAN+rVV10": 4.29, "one-shot HSE06": 5.48}], "agreement": {"margin": 0.05, "one-shot HSE06 against r²SCAN+rVV10": {"on_each_member's_sign": {"agree": 3, "disagree": 0}, "on_each_pair's_order": {"agree": 3, "disagree": 0}, "mean_difference": 1.19, "mean_absolute_difference_as_percent_of_the_mean_size": 27.3, "mean_absolute_difference_in_changes_between_members_as_percent_of_their_mean_size": 9.8}}}, {"quantity": "the crystal's ionisation energy through the film's faces, as their mean, in eV", "methods_and_checks": ["Single points, in VASP unless another code is named, on r²SCAN+rVV10 structures that the learned potential PET-MAD searched, at 0 K with static nuclei. One-shot HSE06 is HSE06's energy and levels on r²SCAN+rVV10's orbitals, without self-consistency. The crystals' ionisation energies in HSE06, one-shot or self-consistent, against 9 from photoemission on oxides and GaN: 7% off on average (our mark is 10%), and 3 are too large in size; the changes between them are 71% off (mark 50%), and 24 of 27 go the right way. This missed our marks. A search with twice the effort, from another seed, found a lower form, by over 0.02 J/m², in 3 of 34 films with an ending or moved ions that keep their phase. The largest gain was 0.09 J/m², or 8% of their mean surface energy. The records give the forms so found, but a film with no such start may have missed as much. One-shot gaps are wider than self-consistent ones by 10% in TiO2, 32% in CeO2, and within 5% of them in our other compounds that had both."], "members": [{"member": "HfO2", "note": "It was cut through a plane of cations, which left at least one face grooved or stepped, with its outer plane only partly filled. Its layers here are equal groups of cations in order of their heights as cut, and one may span two planes. It lies on another cut of the crystal than the one that breaks the fewest bonds, on which it ended higher or left its phase. Like films may lie on either cut, and a difference between them can be mainly due to that. The bare film that its change counts from lies on another cut of the crystal, so that change includes rearranging the film from one cut to the other. Its cut leaves two unlike faces.", "r²SCAN+rVV10": 9.13, "one-shot HSE06": 9.86}, {"member": "ZrO2", "note": "It was cut through a plane of cations, which left at least one face grooved or stepped, with its outer plane only partly filled. Its layers here are equal groups of cations in order of their heights as cut, and one may span two planes. It lies on another cut of the crystal than the one that breaks the fewest bonds, on which it ended higher or left its phase. Like films may lie on either cut, and a difference between them can be mainly due to that. The bare film that its change counts from lies on another cut of the crystal, so that change includes rearranging the film from one cut to the other. Its cut leaves two unlike faces.", "r²SCAN+rVV10": 9.04, "one-shot HSE06": 9.77}, {"member": "Hf0.5Zr0.5O2", "note": "It was cut through a plane of cations, which left at least one face grooved or stepped, with its outer plane only partly filled. Its layers here are equal groups of cations in order of their heights as cut, and one may span two planes. It lies on another cut of the crystal than the one that breaks the fewest bonds, on which it ended higher or left its phase. Like films may lie on either cut, and a difference between them can be mainly due to that. The bare film that its change counts from lies on another cut of the crystal, so that change includes rearranging the film from one cut to the other. Its cut leaves two unlike faces.", "r²SCAN+rVV10": 9.03, "one-shot HSE06": 9.76}], "agreement": {"margin": 0.05, "one-shot HSE06 against r²SCAN+rVV10": {"on_each_member's_sign": {"agree": 3, "disagree": 0}, "on_each_pair's_order": {"agree": 2, "disagree": 0, "too_close_to_tell": 1}, "mean_difference": 0.73, "mean_absolute_difference_as_percent_of_the_mean_size": 8.1, "mean_absolute_difference_in_changes_between_members_as_percent_of_their_mean_size": 0.0}}}, {"quantity": "the energy of the change from the bare film, against free HF and H2O at 0 K, in eV for each (O replaced by 2 F)", "methods_and_checks": ["Single points, in VASP unless another code is named, on r²SCAN+rVV10 structures that the learned potential PET-MAD searched, at 0 K with static nuclei. One-shot HSE06 is HSE06's energy and levels on r²SCAN+rVV10's orbitals, without self-consistency. It hasn't been checked against measurements. A search with twice the effort, from another seed, found a lower form, by over 0.02 J/m², in 3 of 34 films with an ending or moved ions that keep their phase. The largest gain was 0.09 J/m², or 8% of their mean surface energy. The records give the forms so found, but a film with no such start may have missed as much."], "members": [{"member": "HfO2", "note": "It was cut through a plane of cations, which left at least one face grooved or stepped, with its outer plane only partly filled. Its layers here are equal groups of cations in order of their heights as cut, and one may span two planes. It lies on another cut of the crystal than the one that breaks the fewest bonds, on which it ended higher or left its phase. Like films may lie on either cut, and a difference between them can be mainly due to that. The bare film that its change counts from lies on another cut of the crystal, so that change includes rearranging the film from one cut to the other. Its cut leaves two unlike faces.", "r²SCAN+rVV10": -1.926, "r²SCAN": -1.885, "PBEsol": -1.654, "LDA": -1.882, "one-shot HSE06": -1.698}, {"member": "ZrO2", "note": "It was cut through a plane of cations, which left at least one face grooved or stepped, with its outer plane only partly filled. Its layers here are equal groups of cations in order of their heights as cut, and one may span two planes. It lies on another cut of the crystal than the one that breaks the fewest bonds, on which it ended higher or left its phase. Like films may lie on either cut, and a difference between them can be mainly due to that. The bare film that its change counts from lies on another cut of the crystal, so that change includes rearranging the film from one cut to the other. Its cut leaves two unlike faces.", "r²SCAN+rVV10": -1.886, "r²SCAN": -1.848, "PBEsol": -1.633, "LDA": -1.856, "one-shot HSE06": -1.691}, {"member": "Hf0.5Zr0.5O2", "note": "It was cut through a plane of cations, which left at least one face grooved or stepped, with its outer plane only partly filled. Its layers here are equal groups of cations in order of their heights as cut, and one may span two planes. It lies on another cut of the crystal than the one that breaks the fewest bonds, on which it ended higher or left its phase. Like films may lie on either cut, and a difference between them can be mainly due to that. The bare film that its change counts from lies on another cut of the crystal, so that change includes rearranging the film from one cut to the other. Its cut leaves two unlike faces.", "r²SCAN+rVV10": -1.908, "r²SCAN": -1.868, "PBEsol": -1.646, "LDA": -1.872, "one-shot HSE06": -1.698}], "agreement": {"margin": 0.03, "all methods": {"on_each_member's_sign": {"agree": 3, "disagree": 0}, "on_each_pair's_order": {"agree": 0, "disagree": 0, "too_close_to_tell": 3}}, "r²SCAN against r²SCAN+rVV10": {"on_each_member's_sign": {"agree": 3, "disagree": 0}, "on_each_pair's_order": {"agree": 1, "disagree": 0, "too_close_to_tell": 2}, "mean_difference": 0.0397, "mean_absolute_difference_as_percent_of_the_mean_size": 2.1, "mean_absolute_difference_in_changes_between_members_as_percent_of_their_mean_size": null}, "PBEsol against r²SCAN+rVV10": {"on_each_member's_sign": {"agree": 3, "disagree": 0}, "on_each_pair's_order": {"agree": 0, "disagree": 0, "too_close_to_tell": 3}, "mean_difference": 0.262, "mean_absolute_difference_as_percent_of_the_mean_size": 13.8, "mean_absolute_difference_in_changes_between_members_as_percent_of_their_mean_size": null}, "LDA against r²SCAN+rVV10": {"on_each_member's_sign": {"agree": 3, "disagree": 0}, "on_each_pair's_order": {"agree": 0, "disagree": 0, "too_close_to_tell": 3}, "mean_difference": 0.0367, "mean_absolute_difference_as_percent_of_the_mean_size": 1.9, "mean_absolute_difference_in_changes_between_members_as_percent_of_their_mean_size": null}, "one-shot HSE06 against r²SCAN+rVV10": {"on_each_member's_sign": {"agree": 3, "disagree": 0}, "on_each_pair's_order": {"agree": 0, "disagree": 0, "too_close_to_tell": 3}, "mean_difference": 0.211, "mean_absolute_difference_as_percent_of_the_mean_size": 11.1, "mean_absolute_difference_in_changes_between_members_as_percent_of_their_mean_size": null}}}, {"quantity": "the mean surface stress, in N/m", "methods_and_checks": ["Single points, in VASP unless another code is named, on r²SCAN+rVV10 structures that the learned potential PET-MAD searched, at 0 K with static nuclei. One-shot HSE06 is HSE06's energy and levels on r²SCAN+rVV10's orbitals, without self-consistency. It hasn't been checked against measurements. A search with twice the effort, from another seed, found a lower form, by over 0.02 J/m², in 3 of 34 films with an ending or moved ions that keep their phase. The largest gain was 0.09 J/m², or 8% of their mean surface energy. The records give the forms so found, but a film with no such start may have missed as much."], "members": [{"member": "HfO2", "note": "It was cut through a plane of cations, which left at least one face grooved or stepped, with its outer plane only partly filled. Its layers here are equal groups of cations in order of their heights as cut, and one may span two planes. It lies on another cut of the crystal than the one that breaks the fewest bonds, on which it ended higher or left its phase. Like films may lie on either cut, and a difference between them can be mainly due to that. The bare film that its change counts from lies on another cut of the crystal, so that change includes rearranging the film from one cut to the other. Its cut leaves two unlike faces.", "r²SCAN+rVV10": 1.44}, {"member": "ZrO2", "note": "It was cut through a plane of cations, which left at least one face grooved or stepped, with its outer plane only partly filled. Its layers here are equal groups of cations in order of their heights as cut, and one may span two planes. It lies on another cut of the crystal than the one that breaks the fewest bonds, on which it ended higher or left its phase. Like films may lie on either cut, and a difference between them can be mainly due to that. The bare film that its change counts from lies on another cut of the crystal, so that change includes rearranging the film from one cut to the other. Its cut leaves two unlike faces.", "r²SCAN+rVV10": 1.3}, {"member": "Hf0.5Zr0.5O2", "note": "It was cut through a plane of cations, which left at least one face grooved or stepped, with its outer plane only partly filled. Its layers here are equal groups of cations in order of their heights as cut, and one may span two planes. It lies on another cut of the crystal than the one that breaks the fewest bonds, on which it ended higher or left its phase. Like films may lie on either cut, and a difference between them can be mainly due to that. The bare film that its change counts from lies on another cut of the crystal, so that change includes rearranging the film from one cut to the other. Its cut leaves two unlike faces.", "r²SCAN+rVV10": 1.4}]}]}